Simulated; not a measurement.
{"molecule": "TaCl4(NSi2H6)", "what": "The cross section and rate for the ionisation of tetrachloro(disilylamido)tantalum by electrons, with its polarisability, in the gas", "formula": "H6Cl4NSi2Ta", "ligands": {"NSi2H6": "disilylamido"}, "about": "Each species is calculated as one molecule in vacuum, in its lowest form found. Molecules are chosen to fill series, and some have never been made.", "series": ["The ions of TaCl4X, in the gas"], "method": {"structure": "The lowest form found of the neutral, a singlet, from starts that the learned potential OrbMol-v2 proposed. It was relaxed in ωB97X-D3(BJ), in PySCF.", "cross_section": "The binary-encounter-Bethe (BEB) model of Kim and Rudd (Phys. Rev. A 50, 3954), a formula with no fitted constant, on the binding and kinetic energies of Hartree–Fock orbitals from PySCF 2.15.1. Those are in def2-TZVP. The level with the largest share (92%) of the orbital that ωB97X-D3(BJ)'s ion lacks is moved to ωB97M-V's vertical ionisation energy, as is any that lies above that, and the others keep Hartree–Fock's energies, which are often too deep. The rates depend strongly on those levels, so they're rougher than the peak. It's the total over all the ions that a collision gives, but leaves out excitation followed by autoionisation. Orbitals of like energies are listed together. Atoms beyond Ne have that basis uncontracted, and SBKJC core potentials, after Huo and Kim (Chem. Phys. Lett. 319, 576). Ionisation from those cores is left out.", "on_G₀W₀'s_levels": "The same sum, on ωB97X-D3(BJ)'s orbitals in that basis, with their binding energies from PySCF's G₀W₀ (density-fitted, by analytic continuation), and with no level moved. Each estimates a band of the photoelectron spectrum, without spin–orbit coupling, though beyond about 20 eV a real band often breaks up into satellites. Levels that DFT puts deeper than 40 eV only keep DFT's energies, and are marked so. A level's make-up is Löwdin's, in the free atoms' orbitals.", "dipole_and_polarisability": "ωB97M-V without its VV10 term, in PySCF, with all electrons in x2c-TZVPPall and diffuse functions. The polarisability is the electronic part alone, from the dipole in small static fields."}, "checks_against_measurements": ["On 1 measured peak cross section of a transition metal's compound, BEB on Hartree–Fock's levels is off by 0.30 Å² (2.0%), but that is too few to judge. BEB on G₀W₀'s levels is off by 9.7%.", "The rates, and the cross sections away from the peak, aren't checked.", "On 23 measured first photoelectron bands of transition metals' compounds (mostly closed shells), G₀W₀ is off by a mean of 0.25 eV (2.6%) and at most 0.7 eV, which passes the limit of 5% that was set beforehand. Their deeper levels aren't checked.", "On 16 measured polarisabilities (of hydrides, halides, three metallocenes and OsO4), ωB97M-V is off by a mean of 0.31 Å³ (3.6%), which passes the limit of 6% that was set beforehand, as do its trends. It had no case like this one, so this counts as unchecked."], "vertical_ionisation_energy_eV": {"ωB97M-V": 10.51, "PBE0-D3(BJ)": 10.15, "r²SCAN-D4": 9.92, "B2GP-PLYP-D3(BJ)": 10.51}, "Hartree–Fock_orbitals_[binding_eV,kinetic_eV,electrons]": [[11.9, 26.0, 2], [11.9, 31.5, 2, "moved to the ionisation energy"], [12.4, 24.8, 4], [12.6, 24.0, 2], [13.1, 22.9, 4], [13.3, 22.1, 2], [13.7, 20.4, 2], [13.9, 15.5, 2], [14.3, 21.8, 4], [14.7, 24.6, 2], [15.0, 20.9, 2], [15.4, 26.7, 2], [15.9, 24.9, 6], [16.5, 27.3, 2], [19.8, 18.3, 2], [21.0, 15.9, 2], [29.5, 16.0, 6], [30.2, 17.2, 2], [31.4, 46.0, 2], [53.4, 46.5, 6], [92.4, 36.2, 2], [424.2, 601.9, 2]], "BEB_cross_section_Å²": {"12 eV": 0.19, "15 eV": 2.27, "20 eV": 8.39, "30 eV": 16.8, "50 eV": 23.4, "70 eV": 24.6, "100 eV": 23.7, "200 eV": 18.5, "500 eV": 10.6, "1000 eV": 6.4}, "its_peak": {"eV": 71, "Å²": 24.6}, "BEB_rate_coefficient_for_Maxwellian_electrons_m³_per_s": {"kT = 2 eV": {"value": 3.3e-16, "with_the_methods'_highest_and_lowest_ionisation_energies": [3.2e-16, 3.6e-16]}, "kT = 3 eV": {"value": 3.5e-15, "with_the_methods'_highest_and_lowest_ionisation_energies": [3.5e-15, 3.7e-15]}, "kT = 5 eV": {"value": 2.8e-14, "with_the_methods'_highest_and_lowest_ionisation_energies": [2.8e-14, 2.9e-14]}, "kT = 10 eV": {"value": 1.6e-13, "with_the_methods'_highest_and_lowest_ionisation_energies": [1.6e-13, 1.7e-13]}}, "on_G₀W₀'s_levels": {"G₀W₀_levels_[binding_eV,kinetic_eV,electrons,make-up]": [[10.9, 26.2, 2, "99% Cl 3p"], [10.9, 32.7, 2, "42% N 2p, 34% Cl 3p"], [11.5, 24.9, 6, "93% Cl 3p"], [12.2, 23.6, 4, "56% Cl 3p, 23% H 1s"], [12.3, 22.6, 2, "61% Cl 3p"], [12.8, 20.8, 2, "35% H 1s, 30% Cl 3p"], [13.1, 22.1, 4, "68% Cl 3p"], [13.2, 15.6, 2, "54% H 1s, 35% Si 3p"], [13.4, 24.8, 2, "73% Cl 3p"], [13.6, 21.7, 2, "68% Cl 3p, 23% Ta 5d"], [14.0, 27.2, 2, "69% Cl 3p, 23% Ta 5d"], [14.3, 26.0, 2, "66% Cl 3p"], [14.4, 23.5, 2, "33% N 2p, 21% Si 3p"], [14.5, 26.1, 2, "33% N 2p, 22% H 1s"], [15.0, 26.3, 2, "34% N 2p"], [18.1, 18.9, 2, "36% H 1s, 33% Si 3s"], [19.1, 15.5, 2, "39% Si 3s, 28% N 2p"], [24.6, 16.1, 6, "92% Cl 3s"], [25.2, 19.0, 2, "74% Cl 3s"], [26.2, 43.8, 2, "55% N 2s"], [48.0, 46.4, 6, "97% Ta 5p", "DFT's"], [82.5, 36.6, 2, "97% Ta 5s", "DFT's"], [393.0, 601.3, 2, "100% N 1s", "DFT's"]], "BEB_cross_section_Å²": {"12 eV": 0.419, "15 eV": 3.95, "20 eV": 11.3, "30 eV": 20.7, "50 eV": 27.5, "70 eV": 28.5, "100 eV": 27.1, "200 eV": 20.8, "500 eV": 11.9, "1000 eV": 7.11}, "its_peak": {"eV": 68, "Å²": 28.5}, "BEB_rate_coefficient_for_Maxwellian_electrons_m³_per_s": {"kT = 2 eV": 5.2e-16, "kT = 3 eV": 5.2e-15, "kT = 5 eV": 3.8e-14, "kT = 10 eV": 2e-13}, "agreement": "Its first level, at 10.86 eV, is 3% above ωB97M-V's vertical ionisation energy. Its peak is 16% above that on Hartree–Fock's levels, and its rate at kT = 3 eV is 48% above theirs."}, "in_ωB97M-V": {"dipole_moment_D": 2.72, "mean_polarisability_Å³": 23.5}, "atoms_in_ωB97X-D3(BJ)_Å": "Ta 0.000 0.000 0.000; Cl -2.253 -0.400 0.190; Cl -0.352 0.783 -2.173; Cl 0.229 -0.599 2.246; Cl 1.259 1.878 0.403; Si 2.120 -1.372 -1.967; N 1.009 -1.497 -0.601; Si 0.874 -3.075 0.180; H 1.402 -1.692 -3.219; H 2.700 -0.013 -2.002; H 3.190 -2.371 -1.717; H 1.155 -4.079 -0.877; H -0.502 -3.252 0.687; H 1.875 -3.177 1.264", "run_times": ["ωB97X-D3(BJ) relaxations of a neutral species, with its vibrations, and its single points in four functionals and with spin–orbit coupling, and its ions at that structure, its Hartree–Fock orbitals and its dipole in small fields, in PySCF (14 atoms): 2,022 s on 8 vCPUs (AMD EPYC).", "ωB97X-D3(BJ) single points of a neutral and its cation, with the neutral's Hartree–Fock orbitals and G0W0 levels, in PySCF (14 atoms): 371 s on 8 vCPUs (Intel Xeon)."]}